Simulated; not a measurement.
{"step": "cyclo[C(CH3)(SiCl2)CHCHCHCH]* → (MeCp)* + SiCl2*", "abbreviations": {"MeCp": "methylcyclopentadienyl, C6H7"}, "face": "HfSi(210)", "about": "Part of a network of reactions for the thermal atomic layer deposition of HfSi on itself. The slab was cut from the crystal at rev-vdW-DF2's lattice (a = 6.878, b = 3.778, c = 5.234 Å), and is 6.0 Å thick, with its lowest 42% of atoms held and Si outermost. In rev-vdW-DF2 it had the lowest surface energy of 39 endings of 9 low-index faces that aren't polar, each in its smallest cell, at chemical potentials midway between those of the film's equilibria with its two neighbouring solids. In rev-vdW-DF2's tests of this slab with Cl, CO and an adatom, a finer k-mesh than the energies' moved an energy of adsorption by up to 0.004 eV (0.2%), a wider cell (where the site was the same) by 0.009 eV (0.5%), and more held layers by 0.07 eV (4.1%), where the percentages are of those energies' mean size.", "method": "Plane-wave PAW DFT in our DFT code. rev-vdW-DF2 made the structures and vibrations, from starts that learned potentials proposed, and r²SCAN+rVV10, optB88-vdW and RPBE are single points on those structures. optB88-vdW is close kin to rev-vdW-DF2, so their agreement shows little, and RPBE has no dispersion, so it binds large fragments too weakly. A star marks what is adsorbed. Each fragment is alone in its cell on a clean face, where a film that grows is crowded and rough. Energies are electronic, with no zero-point energy unless they say so. The slab is Hf24Si24, with its lowest 20 atoms held, in a cell of 1.07 nm² by 25 Å, with a dipole correction. Its k-mesh is 2×2 shifted for structures and 3×3 for energies, which are extrapolated from a Gaussian smearing of 0.2 eV. Each energy had a search for lower electronic states. rev-vdW-DF2's also tested for a magnet, and the other methods have spin only where it found one. Wavenumbers are with the slab held still, so by the reduced mass the stretch of a bond to one of its atoms is too low, by up to about half where that atom is much the lighter. Reactants and products are each at their lowest found, and apart, from runs that aren't among those timed here. Atoms count as bonded within 1.22 times the sum of their covalent radii plus 0.1 Å, and hollows of different stacking aren't told apart.", "search": "The learned potential PET-MAD began 18 scans and 40 guesses with the bonds half made, and refined the lowest, which it also tried at 24 other places. Another learned potential climbed from 32 copies of the lowest tops. DFT tried 2 of the lowest paths, and a lower one may exist. Moves between sites and conformers are taken to be faster than the step. One calculator jumped between all these structures, which is the likely cause of any warning on its trajectory's energy.", "known_errors": ["Against 15 barriers of small molecules on Ru, Rh, Ir and NiAl, derived from measurements (three are those of functionals that match molecular beams, one of them RPBE), the mean absolute error was 0.41 eV (46% of the mean size) in rev-vdW-DF2, 0.50 (55%) in r²SCAN+rVV10, 0.35 (39%) in optB88-vdW and 0.16 (18%) in RPBE. On average rev-vdW-DF2 put the 7 from the gas 0.56 eV (77%) too low, the 5 splittings on the surface 0.29 eV (31%) too low and the 3 recombinations 0.28 eV (22%) too high. In rev-vdW-DF2, 29 differences between them of over 0.2 eV (0.87 on average) were 58% off, and 86% had the right sign. So rev-vdW-DF2 missed our pass mark (0.2 eV and 25%, with differences under 50% off and 85% right in sign). RPBE met it. Trends between faces are barely tested. No measured case had a halogen, a precursor or a large ligand, or was on Mo or a silicide.", "A random 162 steps were searched again on PET-MAD alone, about three times as hard and from another seed. In rev-vdW-DF2 its top was over 0.1 eV lower (about 14% of a typical barrier) in 24, and that much higher in 11. Only 10 of the lower ones were converged saddles that lead to the products, and those were at most 0.5 eV lower.", "As a test of the program alone, VASP made r²SCAN+rVV10 single points on the same structures for 1099 steps of smaller fragments without spin. Its barriers differed from our DFT code's by a mean 0.004 eV (0.6% of their mean size), and by at most 0.03."], "outcome": "The top is a saddle that was converged on DFT's forces, with a negative curvature along its mode. DFT relaxations from its two sides gave the structures before and after it. Those could stop at 0.05 eV/Å, so either may be a shelf and no true minimum.", "top_above_the_reactants_eV": {"rev-vdW-DF2": 0.45, "r²SCAN+rVV10": 0.59, "optB88-vdW": 0.33, "RPBE": 0.14, "range": "0.45 eV, 119% of their mean size (0.26 eV without RPBE)"}, "reaction_energy_eV": {"rev-vdW-DF2": -0.61, "r²SCAN+rVV10": -0.52, "optB88-vdW": -0.66, "RPBE": -0.79, "range": "0.27 eV, 42% of their mean size (0.14 eV without RPBE)", "signs": "agree"}, "rates": {"about": "By transition-state theory, at kT/h over the highest in free energy of the top and the two sides, with no tunnelling, diffusion or count of equivalent paths. Where two fragments meet, a constant is per site, and is to be multiplied by both coverages. The adsorbate's atoms vibrate harmonically on a rigid slab, with imaginary modes and those under 50 cm⁻¹ raised to that, which understates the entropy of what is loosely bound.", "°C": [200, 300, 400], "forward": {"rev-vdW-DF2_zero_point_change_to_the_top_eV": -0.03, "rev-vdW-DF2_prefactor_over_the_top_at_300_°C_per_s": "1.5e+14", "log10_rate_constant_per_s": {"rev-vdW-DF2": [9.6, 10.5, 11.1], "r²SCAN+rVV10": [8.2, 9.3, 10.1], "optB88-vdW": [10.9, 11.6, 12.0], "RPBE": [12.9, 13.1, 13.1], "range": [4.7, 3.8, 3.0], "range_without_RPBE": [2.7, 2.3, 1.9]}}, "backward": {"rev-vdW-DF2_zero_point_change_to_the_top_eV": -0.07, "rev-vdW-DF2_prefactor_over_the_top_at_300_°C_per_s": "1.1e+13", "log10_rate_constant_per_s": {"rev-vdW-DF2": [2.4, 4.3, 5.7], "r²SCAN+rVV10": [1.9, 3.9, 5.3], "optB88-vdW": [3.1, 4.9, 6.1], "RPBE": [3.7, 5.3, 6.3], "range": [1.8, 1.4, 1.0], "range_without_RPBE": [1.2, 1.0, 0.8]}}}, "in_rev-vdW-DF2": {"apart": {"cyclo[C(CH3)(SiCl2)CHCHCHCH]*": "Si to 1 Hf and 1 Si; Cl to 1 Hf; C to 1 Hf (×2); C to 2 Hf; C to 1 Si", "(MeCp)*": "C to 1 Hf (×5)", "SiCl2*": "Cl to 1 Hf (×2); Si to 3 Hf and 1 Si"}, "along_the_path": {"before": {"eV_against_the_top_on_the_structures_mesh": -0.44, "parting_C5–Si6_Å": 2.01, "bonded": "Si to 1 Hf; Cl to 1 Hf (×2); C to 1 Hf"}, "top": {"eV_against_the_top_on_the_structures_mesh": 0.0, "parting_C5–Si6_Å": 3.14, "bonded": "Si to 3 Hf; Cl to 1 Hf (×2); C to 1 Hf (×2)"}, "after": {"eV_against_the_top_on_the_structures_mesh": -1.08, "parting_C5–Si6_Å": 4.95, "bonded": "C to 1 Hf (×5); Si to 3 Hf and 1 Si; Cl to 1 Hf (×2)"}}, "at_the_top": {"bonds_to_the_slab_Å": {"Si6–Hf(s)": [2.55, 3.29, 3.35], "Cl7–Hf(s)": [2.68], "Cl8–Hf(s)": [2.67], "C11–Hf(s)": [2.44], "C13–Hf(s)": [2.64]}, "own_bonds_Å": {"C1–C5": 1.5, "Si6–Cl7": 2.29, "Si6–Cl8": 2.27, "C5–C9": 1.41, "C9–C11": 1.43, "C11–C13": 1.44, "C5–C15": 1.42, "C13–C15": 1.41}, "bader_charge_e": -1.15, "bader_charges_e": {"C1": 0.03, "C5": -0.05, "Si6": 0.74, "Cl7": -0.7, "Cl8": -0.7, "C9": -0.06, "C11": -0.28, "C13": -0.2, "C15": -0.05}, "work_function_eV": {"clean": 4.4, "with_it": 4.51}, "d_band_centre_of_the_bonded_atoms_when_clean_eV": 1.39, "largest_move_of_a_slab_atom_Å": 0.32, "wavenumbers_cm-1": "21i 28 66 70 77 100 115 125 131 145 154 180 194 208 277 289 321 363 560 570 618 626 695 786 805 831 905 958 1005 1012 1019 1041 1211 1222 1323 1326 1364 1368 1435 1454 1482 2928 2972 3018 3054 3088 3104 3109", "structure_Å": "C1 0.00 0.00 4.50; H2 0.36 0.23 5.52; H3 -0.23 -1.07 4.48; H4 -0.94 0.56 4.37; C5 1.04 0.38 3.49; Si6 -1.32 -0.09 1.47; Cl7 -3.28 0.84 2.23; Cl8 -1.58 -2.20 2.25; C9 2.09 -0.44 3.02; H10 2.19 -1.51 3.21; C11 3.03 0.36 2.29; H12 4.08 0.08 2.17; C13 2.52 1.70 2.29; H14 3.08 2.60 2.06; C15 1.29 1.68 3.00; H16 0.66 2.55 3.17; Hf(s) -0.51 0.42 -0.89; Hf(s) -1.18 -2.86 -0.31; Hf(s) -3.51 1.74 -0.28; Hf(s) 2.75 0.64 -0.12"}}, "run_times": ["a search for a fragment's poses with the learned potential PET-MAD (64 atoms): 1,030 s on 16 vCPUs (Intel Xeon).", "a search for a step's saddles with the learned potential PET-MAD (64 atoms): 649 s on 16 vCPUs (AMD EPYC).", "rev-vdW-DF2 search for a saddle and its ends in our DFT code, with the learned potential PET-MAD choosing the steps (64 atoms): 2,119 s on 16 vCPUs (Intel Xeon).", "rev-vdW-DF2 relaxation of a slab in our DFT code (48 atoms): 69 s on 16 vCPUs (Intel Xeon).", "rev-vdW-DF2 single point on a slab in our DFT code, with a search for lower electronic states, 3 runs (48 to 64 atoms): 46 to 569 s each on 16 vCPUs (AMD EPYC, Intel Xeon).", "r²SCAN+rVV10 single point on a slab in our DFT code, with a search for lower electronic states, 2 runs (48 to 64 atoms): 94 to 338 s each on 16 vCPUs (AMD EPYC, Intel Xeon).", "optB88-vdW single point on a slab in our DFT code, with a search for lower electronic states, 2 runs (48 to 64 atoms): 55 to 71 s each on 16 vCPUs (AMD EPYC, Intel Xeon).", "RPBE single point on a slab in our DFT code, with a search for lower electronic states, 2 runs (48 to 64 atoms): 33 to 164 s each on 16 vCPUs (AMD EPYC, Intel Xeon).", "searches for saddles and their ends with a learned potential, and not DFT (64 atoms): 16 s on one shared H100.", "rev-vdW-DF2 force constants of an adsorbate by finite differences in our DFT code, 3 runs (64 atoms): 645 to 1,362 s each on 16 vCPUs (AMD EPYC, Intel Xeon)."]}